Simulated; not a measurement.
{"formula": "YP5O14", "space_group": "P1", "property": "effective masses", "method": {"name": "r²SCAN without spin–orbit coupling or phonons, as the bare bands' conductivity masses, averaged over each edge's carriers at 300 K", "program": "The DFT code and BoltzTraP2 26.3.1", "known_error": "We have no test on bands as narrow as its holes', whose masses depend strongly on the functional, and whose real carriers often hop as small polarons, while in our tests the electrons' masses of 12 semiconductors were 8% off HSE06's."}, "notes": ["A carrier's mass is the harmonic mean over directions.", "The distance to the next band is the least at one k-point, among the states within 0.1 eV of the edge.", "A density-of-states mass gives the effective density of states at 300 K, and can lie under the conductivity mass where a band isn't parabolic.", "Values are capped at 50 mₑ. A heavier mass is only rough, and the interpolation's noise can make it far too light.", "Coordinates of k are in the reciprocal axes of the conventional cell.", "The remaining notes are on the crystal's structure and ground state.", "The gap in r²SCAN is typically 20 to 30% too narrow, by our tests."], "structure": {"cell": {"a": 7.094, "b": 8.67, "c": 9.047, "alpha": 82.43, "beta": 77.19, "gamma": 70.15}, "sites": [["Y", "1a", 0.0077, -0.0067, 0.0041], ["Y", "1a", 0.472, 0.5022, 0.4726], ["P", "1a", 0.2764, 0.392, 0.1678], ["P", "1a", 0.3221, 0.9456, 0.4457], ["P", "1a", 0.369, 0.1179, 0.6888], ["P", "1a", 0.3769, 0.591, 0.8748], ["P", "1a", 0.4525, 0.0289, 0.1324], ["P", "1a", 0.8053, 0.9414, 0.6859], ["P", "1a", 0.8058, 0.4564, 0.9152], ["P", "1a", 0.8655, 0.6125, 0.1636], ["P", "1a", 0.8993, 0.1211, 0.4], ["P", "1a", 0.8991, 0.5952, 0.6044], ["O", "1a", 0.0427, 0.4649, 0.2312], ["O", "1a", 0.107, 0.5672, 0.5159], ["O", "1a", 0.1195, 0.0938, 0.4407], ["O", "1a", 0.2051, 0.1287, 0.8238], ["O", "1a", 0.2346, 0.7583, 0.8982], ["O", "1a", 0.2917, 0.2128, 0.1483], ["O", "1a", 0.3023, 0.7826, 0.4481], ["O", "1a", 0.3326, 0.9347, 0.0943], ["O", "1a", 0.312, 0.4599, 0.9998], ["O", "1a", 0.3822, 0.2591, 0.5821], ["O", "1a", 0.3909, 0.9653, 0.5913], ["O", "1a", 0.4087, 0.4117, 0.2623], ["O", "1a", 0.4159, 0.5174, 0.7282], ["O", "1a", 0.481, 0.9865, 0.3097], ["O", "1a", 0.5781, 0.0328, 0.7524], ["O", "1a", 0.5854, 0.5842, 0.9207], ["O", "1a", 0.6515, 0.0335, 0.0439], ["O", "1a", 0.6674, 0.5996, 0.2469], ["O", "1a", 0.7239, 0.6089, 0.5352], ["O", "1a", 0.7683, 0.2835, 0.4539], ["O", "1a", 0.8322, 0.7552, 0.7069], ["O", "1a", 0.8338, 0.9765, 0.5086], ["O", "1a", 0.8166, 0.2908, 0.981], ["O", "1a", 0.9247, 0.7625, 0.1457], ["O", "1a", 0.906, 0.5526, 0.9916], ["O", "1a", 0.9222, 0.0799, 0.2431], ["O", "1a", 0.9145, 0.457, 0.7452], ["O", "1a", 0.9401, 0.9889, 0.7594]], "relaxed_in": "r²SCAN", "starting_structure": "a guess, made by putting other elements into another crystal's structure, and relaxing or resizing it with learned potentials"}, "values": {"electron_mass_mₑ": 0.56, "electron_masses_by_direction_mₑ": {"at 8° from [1−11]": 0.55, "across that direction": 0.57}, "electron_density_of_states_mass_mₑ": 0.55, "effective_density_of_conduction_states_at_300_K_per_cm3": 1e+19, "conduction_bottom_at": "Γ", "distance_to_the_next_conduction_band_eV": 0.55, "hole_mass_mₑ": 30, "hole_masses_by_direction_mₑ": {"at 7° from the normal to the bc plane": 16, "at 9° from [01−1]": 43, "at 12° from [011]": "over 50"}, "hole_density_of_states_mass_mₑ": 13, "effective_density_of_valence_states_at_300_K_per_cm3": 1.1e+21, "valence_top_at": "zone-boundary point k = (0, 0.5, 0)", "distance_to_the_next_valence_band_eV": 0.02}, "ground_state": {"method": "r²SCAN", "program": "dft", "energy_above_hull_meV_per_atom": 13, "magnetic_order": "none"}, "notes_on_the_results": {"notes": ["Holes, whose edge lies at the zone-boundary point k = (0, 0.5, 0): 16.3 mₑ at 7° from the normal to the bc plane, 43.4 at 9° from [01−1] and 64 at 12° from [011], with a harmonic mean of 30.0. Their density-of-states mass, with all bands and valleys, is 12.6 mₑ. At the edge's own wavevector, the next band lies 0.18 eV lower. Among the states within 0.1 eV of the edge, that vertical distance falls to about 0.02 eV.", "The remaining notes are on the crystal's structure and ground state.", "The crystal lies 13 meV per atom above another structure of this formula, one from the Materials Project in space group C2/c."]}, "run_times": {"this_property": ["r²SCAN single point with band energies, 5 runs (40 atoms, 24 k-points): from 48 s (bands at 156 k-points) to 6.6 min (bands at 320 k-points) on 16 vCPUs, summing to 12 min.", "BoltzTraP2, band interpolation and Boltzmann transport (40 atoms, 7 bands, 377 irreducible k-points): 5 s on 4 vCPUs (AMD EPYC).", "Together these used 3.1 vCPU-hours."]}}